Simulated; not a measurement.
{"formula": "K3SbS4", "space_group": "Cmc2_1", "property": "Seebeck coefficient against doping and temperature", "of": {"carriers": "holes"}, "method": {"name": "Boltzmann equation at a constant relaxation time, on r²SCAN's bands with spin–orbit coupling and without rVV10", "program": "The DFT code and BoltzTraP2 26.3.1", "known_error": "In our only tests with gaps over 1 eV in r²SCAN, on three oxides and TiCoSb, whose gaps reach 2.2 eV, it fell short of all 14 measured coefficients, typically by a third."}, "notes": ["BoltzTraP2 interpolated the bands from 56 k-points that symmetry leaves distinct, and misses further points near the edges by about 2 meV.", "Each mass is that of one parabolic band with as many holes and the same conductivity or Seebeck coefficient.", "The values without an axis are for grains of all orientations side by side.", "While one sign of carrier conducts, the coefficient depends on how the relaxation time changes with energy, and not on its length. The second set of values has scattering in proportion to the density of states, which in doped crystals missed measurements by more, nearly always falling short, and sometimes had the wrong sign.", "Doping only moves the Fermi level in the static crystal's bands, which is crude at 10²¹ per cm³. Phonon drag and polarons are left out, and whether the crystal can be so doped or so heated isn't calculated.", "The remaining notes are on the crystal's structure and ground state.", "The gap in r²SCAN+rVV10 is typically 20 to 30% too narrow, by our tests."], "caution": "Some of these results are doubtful; see the notes after them.", "structure": {"cell": {"a": 10.585, "b": 11.229, "c": 7.64}, "sites": [["K", "4a", 0, 0.2026, 0], ["K", "8b", 0.2235, 0.4698, 0.0091], ["Sb", "4a", 0, 0.2552, 0.5009], ["S", "4a", 0, 0.07, 0.356], ["S", "4a", 0, 0.4106, 0.294], ["S", "8b", 0.1808, 0.2707, 0.6776]], "relaxed_in": "r²SCAN+rVV10", "starting_structure": "a measured one from the Crystallography Open Database"}, "values": {"net_doping_per_cm3": [1e+18, 1e+19, 1e+20, 1e+21], "seebeck_coefficient_microvolt_per_K": {"300 K": [626, 430, 246, 101], "600 K": [733, 535, 339, 154], "900 K": [780, 582, 384, 190]}, "seebeck_coefficient_with_scattering_by_density_of_states_microvolt_per_K": {"300 K": [518, 322, 145, 40], "600 K": [644, 446, 252, 85], "900 K": [710, 512, 315, 128]}, "seebeck_coefficient_by_axis_microvolt_per_K": {"a": {"300 K": [612, 415, 231, 89], "600 K": [718, 520, 324, 141], "900 K": [769, 571, 373, 181]}, "b": {"300 K": [629, 433, 251, 108], "600 K": [743, 545, 349, 164], "900 K": [790, 591, 394, 199]}, "c": {"300 K": [646, 449, 262, 109], "600 K": [744, 545, 348, 159], "900 K": [784, 586, 388, 192]}}, "conductivity_over_relaxation_time_1e18_per_ohm_m_s": {"300 K": [0.014, 0.14, 1.3, 11], "600 K": [0.0096, 0.096, 0.94, 8.0], "900 K": [0.0066, 0.066, 0.65, 5.7]}, "conductivity_over_relaxation_time_by_axis_1e18_per_ohm_m_s": {"a": {"300 K": [0.018, 0.18, 1.7, 12], "600 K": [0.011, 0.11, 1.1, 8.8], "900 K": [0.0074, 0.074, 0.72, 6.2]}, "b": {"300 K": [0.011, 0.11, 1.0, 8.9], "600 K": [0.008, 0.08, 0.78, 6.9], "900 K": [0.0058, 0.058, 0.57, 5.1]}, "c": {"300 K": [0.012, 0.12, 1.2, 11], "600 K": [0.0095, 0.095, 0.94, 8.3], "900 K": [0.0068, 0.068, 0.67, 6.0]}}, "fermi_level_below_the_valence_band_top_eV": {"300 K": [-0.11, -0.05, 0.01, 0.11], "600 K": [-0.31, -0.19, -0.07, 0.07], "900 K": [-0.54, -0.36, -0.18, 0.02]}, "conductivity_mass_in_electron_masses": {"300 K": [2.1, 2.1, 2.2, 2.6], "600 K": [2.9, 2.9, 3.0, 3.5], "900 K": [4.2, 4.2, 4.3, 4.9]}, "seebeck_mass_in_electron_masses": {"300 K": [2.8, 2.8, 3.0, 3.6], "600 K": [3.2, 3.2, 3.2, 3.2], "900 K": [3.1, 3.1, 3.1, 2.9]}, "highest_power_factor_over_relaxation_time_1e10_W_per_m_K2_s": {"300 K": 12, "600 K": 19, "900 K": 21}, "doping_at_that_power_factor_per_cm3": {"300 K": 6e+20, "600 K": 7e+20, "900 K": 1e+21}, "seebeck_coefficient_at_that_power_factor_microvolt_per_K": {"300 K": 129, "600 K": 178, "900 K": 190}, "gap_of_these_bands_eV": 2.69}, "ground_state": {"method": "r²SCAN+rVV10", "program": "dft", "energy_above_hull_meV_per_atom": 0, "magnetic_order": "none"}, "notes_on_the_results": {"notes": ["The bands have a gap of 2.69 eV, against a gap of 2.69 eV without spin–orbit coupling.", "Within 0.3 eV of their top, the valence bands have maxima at Γ (one valley), at Γ (one valley, 0.03 eV lower), at Γ (one valley, 0.07 eV lower), at the zone-boundary point k = (0.5, 0.5, 0) (2 valleys, 0.29 eV lower) and further off at other points. Here k is in the reciprocal axes of the conventional cell. Valleys with a barrier of under 15 meV between them count as one.", "The highest power factor is sought among the dopings of 10¹⁷ to 10²¹ per cm³ that give the coefficient the carriers' own sign, and leave the Fermi level within 0.5 eV of the gap. At 900 K it is still rising at one of those limits."]}, "run_times": {"this_property": ["r²SCAN single point, 2 runs (16 atoms): 19 s (3×3×3 k-mesh) and 39 s (96 k-points) on 4 vCPUs (AMD EPYC).", "r²SCAN single point with band energies (16 atoms, 3×3×3 k-mesh, bands at 33 k-points): 16 s on 16 vCPUs (AMD EPYC).", "r²SCAN single point with band energies (16 atoms, 3×3×3 k-mesh, bands at 4 k-points): 22 s on 4 vCPUs (AMD EPYC).", "r²SCAN+SOC single point with band energies, 3 runs (16 atoms, 3×3×3 k-mesh): from 11 s (bands at 4 k-points) to 50 s (bands at 52 k-points) on 16 vCPUs, summing to 83 s.", "BoltzTraP2, band interpolation and Boltzmann transport (16 atoms, 36 bands, 56 irreducible k-points): 6 s on 4 vCPUs (Intel Xeon).", "BoltzTraP2, band interpolation and search for valleys (16 atoms, 36 bands, 56 irreducible k-points): 4 s on 4 vCPUs (Intel Xeon).", "Together these used 32 vCPU-minutes."]}}